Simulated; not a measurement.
{"series": "A molecule breaks one of a surface atom's bonds (the etchant: H₂O; the proton's relay: none; the surface: Ge(100)-(2×1), with one H on each dimer atom; the site: 1; the bond: to *GeH (a dimer bond); the atom's bonds to the solid: 3)", "what_changes": "the atom's end groups", "about": "These values are gathered from the members' own records, and the series may have further members that aren't given here. A pair of members is compared in the methods that have both. The methods disagree on it if two put it in opposite orders, each by more than any stated margin, and it's otherwise too close to tell if one is within that margin. Signs are counted likewise. A percentage is null where the mean size is within the margin. Agreement between methods doesn't show that they're right.", "quantities": [{"quantity": "the barrier from the lowest earlier minimum on the surface to the saddle, in eV", "methods_and_checks": ["Plane-wave PAW DFT on slabs in VASP 6.6.1, with no zero-point terms. A learned potential proposed the structures, r²SCAN+rVV10 converged them, and any other method is a single point on those. Where 17 saddles from the same search were set against experiments, mostly for small molecules on silicon and metals, r²SCAN+rVV10's energy from the gas was off by 0.38 eV on average (70% of their mean size), and too low in 16. Against seven measured activation energies of eliminations from silanes, halodisilanes and germanes in the gas, r²SCAN+rVV10 with zero-point terms was off by 0.18 eV on average (8%), and missed our mark on the changes between like reactions (0.28 eV off, or about 100% of their mean size). On those molecules ωB97M-V (7%) and CCSD(T) (5%) met our marks. The highest step of one atom's removal didn't predict the measured activation energies of eight whole etches of Si and SiO₂, and missed our mark. Three of those, all by halogens or their atoms, had a stage for which no path to a stable product was found, and the other five were off by 0.8 eV on average (about 80%). These checks, and any counts of repeated searches, are from calculations in our DFT code, another code. The quickest 26 of 28 steps that were searched afresh in both codes had the same sort of outcome, though in one a search found only a part of the path. Their r²SCAN+rVV10 barriers and other energies differed by a mean 0.018 eV (under 2%), and by at most 0.05 eV but for two reaction energies (0.13 and 0.28 eV), whose searches probably found different products. The other 2 weren't compared. RPBE has no dispersion term, so can put a state that dispersion binds, as it does a large adsorbed molecule, far too high. The methods' agreement is therefore also counted without it. A value “on a cluster” is a hybrid's on the slab, corrected to the named method on a cluster that is cut from it, and so isn't independent of that hybrid's."], "agreement": {"margin": 0.03, "all methods but RPBE and ωB97M-V on a cluster": {"on_each_pair's_order": {"agree": 22, "disagree": 0, "too_close_to_tell": 6}}, "all methods": {"on_each_pair's_order": {"agree": 19, "disagree": 3, "too_close_to_tell": 6}}, "HSE06-D3(BJ) against r²SCAN+rVV10": {"on_each_pair's_order": {"agree": 22, "disagree": 0, "too_close_to_tell": 6}, "mean_difference": 0.0512, "mean_absolute_difference_as_percent_of_the_mean_size": 3.9}, "rev-vdW-DF2 against r²SCAN+rVV10": {"on_each_pair's_order": {"agree": 22, "disagree": 0, "too_close_to_tell": 6}, "mean_difference": -0.129, "mean_absolute_difference_as_percent_of_the_mean_size": 9.9}, "RPBE against r²SCAN+rVV10": {"on_each_pair's_order": {"agree": 20, "disagree": 3, "too_close_to_tell": 5}, "mean_difference": 0.04, "mean_absolute_difference_as_percent_of_the_mean_size": 5.4}, "ωB97M-V on a cluster against r²SCAN+rVV10": {"on_each_pair's_order": {"agree": 12, "disagree": 0, "too_close_to_tell": 3}, "mean_difference": 0.102, "mean_absolute_difference_as_percent_of_the_mean_size": 8.0}}}, {"quantity": "the largest rise on the whole way from the reactants to the products, any desorption included, in eV", "methods_and_checks": ["Plane-wave PAW DFT on slabs in VASP 6.6.1, with no zero-point terms. A learned potential proposed the structures, r²SCAN+rVV10 converged them, and any other method is a single point on those. Where 17 saddles from the same search were set against experiments, mostly for small molecules on silicon and metals, r²SCAN+rVV10's energy from the gas was off by 0.38 eV on average (70% of their mean size), and too low in 16. Against seven measured activation energies of eliminations from silanes, halodisilanes and germanes in the gas, r²SCAN+rVV10 with zero-point terms was off by 0.18 eV on average (8%), and missed our mark on the changes between like reactions (0.28 eV off, or about 100% of their mean size). On those molecules ωB97M-V (7%) and CCSD(T) (5%) met our marks. The highest step of one atom's removal didn't predict the measured activation energies of eight whole etches of Si and SiO₂, and missed our mark. Three of those, all by halogens or their atoms, had a stage for which no path to a stable product was found, and the other five were off by 0.8 eV on average (about 80%). These checks, and any counts of repeated searches, are from calculations in our DFT code, another code. The quickest 26 of 28 steps that were searched afresh in both codes had the same sort of outcome, though in one a search found only a part of the path. Their r²SCAN+rVV10 barriers and other energies differed by a mean 0.018 eV (under 2%), and by at most 0.05 eV but for two reaction energies (0.13 and 0.28 eV), whose searches probably found different products. The other 2 weren't compared. RPBE has no dispersion term, so can put a state that dispersion binds, as it does a large adsorbed molecule, far too high. The methods' agreement is therefore also counted without it. A value “on a cluster” is a hybrid's on the slab, corrected to the named method on a cluster that is cut from it, and so isn't independent of that hybrid's."], "agreement": {"margin": 0.03, "all methods but RPBE and ωB97M-V on a cluster": {"on_each_pair's_order": {"agree": 22, "disagree": 0, "too_close_to_tell": 6}}, "all methods": {"on_each_pair's_order": {"agree": 21, "disagree": 1, "too_close_to_tell": 6}}, "HSE06-D3(BJ) against r²SCAN+rVV10": {"on_each_pair's_order": {"agree": 22, "disagree": 0, "too_close_to_tell": 6}, "mean_difference": 0.0512, "mean_absolute_difference_as_percent_of_the_mean_size": 3.9}, "rev-vdW-DF2 against r²SCAN+rVV10": {"on_each_pair's_order": {"agree": 22, "disagree": 0, "too_close_to_tell": 6}, "mean_difference": -0.129, "mean_absolute_difference_as_percent_of_the_mean_size": 9.9}, "RPBE against r²SCAN+rVV10": {"on_each_pair's_order": {"agree": 22, "disagree": 1, "too_close_to_tell": 5}, "mean_difference": 0.0625, "mean_absolute_difference_as_percent_of_the_mean_size": 5.4}, "ωB97M-V on a cluster against r²SCAN+rVV10": {"on_each_pair's_order": {"agree": 12, "disagree": 0, "too_close_to_tell": 3}, "mean_difference": 0.102, "mean_absolute_difference_as_percent_of_the_mean_size": 8.0}}}, {"quantity": "the saddle's energy from the gas, in eV", "methods_and_checks": ["Plane-wave PAW DFT on slabs in VASP 6.6.1, with no zero-point terms. A learned potential proposed the structures, r²SCAN+rVV10 converged them, and any other method is a single point on those. Where 17 saddles from the same search were set against experiments, mostly for small molecules on silicon and metals, r²SCAN+rVV10's energy from the gas was off by 0.38 eV on average (70% of their mean size), and too low in 16. Against seven measured activation energies of eliminations from silanes, halodisilanes and germanes in the gas, r²SCAN+rVV10 with zero-point terms was off by 0.18 eV on average (8%), and missed our mark on the changes between like reactions (0.28 eV off, or about 100% of their mean size). On those molecules ωB97M-V (7%) and CCSD(T) (5%) met our marks. The highest step of one atom's removal didn't predict the measured activation energies of eight whole etches of Si and SiO₂, and missed our mark. Three of those, all by halogens or their atoms, had a stage for which no path to a stable product was found, and the other five were off by 0.8 eV on average (about 80%). These checks, and any counts of repeated searches, are from calculations in our DFT code, another code. The quickest 26 of 28 steps that were searched afresh in both codes had the same sort of outcome, though in one a search found only a part of the path. Their r²SCAN+rVV10 barriers and other energies differed by a mean 0.018 eV (under 2%), and by at most 0.05 eV but for two reaction energies (0.13 and 0.28 eV), whose searches probably found different products. The other 2 weren't compared. RPBE has no dispersion term, so can put a state that dispersion binds, as it does a large adsorbed molecule, far too high. The methods' agreement is therefore also counted without it. A value “on a cluster” is a hybrid's on the slab, corrected to the named method on a cluster that is cut from it, and so isn't independent of that hybrid's."], "agreement": {"margin": 0.03, "all methods but RPBE and ωB97M-V on a cluster": {"on_each_pair's_order": {"agree": 27, "disagree": 0, "too_close_to_tell": 1}}, "all methods": {"on_each_pair's_order": {"agree": 24, "disagree": 2, "too_close_to_tell": 2}}, "HSE06-D3(BJ) against r²SCAN+rVV10": {"on_each_pair's_order": {"agree": 27, "disagree": 0, "too_close_to_tell": 1}, "mean_difference": 0.0937, "mean_absolute_difference_as_percent_of_the_mean_size": 10.3}, "rev-vdW-DF2 against r²SCAN+rVV10": {"on_each_pair's_order": {"agree": 27, "disagree": 0, "too_close_to_tell": 1}, "mean_difference": -0.0963, "mean_absolute_difference_as_percent_of_the_mean_size": 10.5}, "RPBE against r²SCAN+rVV10": {"on_each_pair's_order": {"agree": 24, "disagree": 2, "too_close_to_tell": 2}, "mean_difference": 0.42, "mean_absolute_difference_as_percent_of_the_mean_size": 46.0}, "ωB97M-V on a cluster against r²SCAN+rVV10": {"on_each_pair's_order": {"agree": 27, "disagree": 0, "too_close_to_tell": 1}, "mean_difference": 0.138, "mean_absolute_difference_as_percent_of_the_mean_size": 15.0}}}, {"quantity": "the adsorption energy, in eV", "methods_and_checks": ["Plane-wave PAW DFT on slabs in VASP 6.6.1, with no zero-point terms. A learned potential proposed the structures, r²SCAN+rVV10 converged them, and any other method is a single point on those. Where 17 saddles from the same search were set against experiments, mostly for small molecules on silicon and metals, r²SCAN+rVV10's energy from the gas was off by 0.38 eV on average (70% of their mean size), and too low in 16. Against seven measured activation energies of eliminations from silanes, halodisilanes and germanes in the gas, r²SCAN+rVV10 with zero-point terms was off by 0.18 eV on average (8%), and missed our mark on the changes between like reactions (0.28 eV off, or about 100% of their mean size). On those molecules ωB97M-V (7%) and CCSD(T) (5%) met our marks. The highest step of one atom's removal didn't predict the measured activation energies of eight whole etches of Si and SiO₂, and missed our mark. Three of those, all by halogens or their atoms, had a stage for which no path to a stable product was found, and the other five were off by 0.8 eV on average (about 80%). These checks, and any counts of repeated searches, are from calculations in our DFT code, another code. The quickest 26 of 28 steps that were searched afresh in both codes had the same sort of outcome, though in one a search found only a part of the path. Their r²SCAN+rVV10 barriers and other energies differed by a mean 0.018 eV (under 2%), and by at most 0.05 eV but for two reaction energies (0.13 and 0.28 eV), whose searches probably found different products. The other 2 weren't compared. RPBE has no dispersion term, so can put a state that dispersion binds, as it does a large adsorbed molecule, far too high. The methods' agreement is therefore also counted without it. A value “on a cluster” is a hybrid's on the slab, corrected to the named method on a cluster that is cut from it, and so isn't independent of that hybrid's."], "agreement": {"margin": 0.03, "all methods but RPBE and ωB97M-V on a cluster": {"on_each_pair's_order": {"agree": 23, "disagree": 0, "too_close_to_tell": 5}}, "all methods": {"on_each_pair's_order": {"agree": 18, "disagree": 1, "too_close_to_tell": 9}}, "HSE06-D3(BJ) against r²SCAN+rVV10": {"on_each_pair's_order": {"agree": 24, "disagree": 0, "too_close_to_tell": 4}, "mean_difference": 0.0437, "mean_absolute_difference_as_percent_of_the_mean_size": 11.3}, "rev-vdW-DF2 against r²SCAN+rVV10": {"on_each_pair's_order": {"agree": 23, "disagree": 0, "too_close_to_tell": 5}, "mean_difference": 0.0325, "mean_absolute_difference_as_percent_of_the_mean_size": 8.4}, "RPBE against r²SCAN+rVV10": {"on_each_pair's_order": {"agree": 18, "disagree": 1, "too_close_to_tell": 9}, "mean_difference": 0.381, "mean_absolute_difference_as_percent_of_the_mean_size": 98.7}, "ωB97M-V on a cluster against r²SCAN+rVV10": {"on_each_pair's_order": {"agree": 12, "disagree": 0, "too_close_to_tell": 3}, "mean_difference": 0.04, "mean_absolute_difference_as_percent_of_the_mean_size": 10.3}}}, {"quantity": "the reaction energy, in eV"}]}